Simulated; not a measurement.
{"formula": "Sn2(PO4)2(SO4)", "space_group": "Cc", "property": "elastic stiffness", "method": {"name": "r²SCAN, from the stresses under small strains with the atoms relaxed, at 0 K", "program": "dft", "known_error": "In our tests of r²SCAN on semiconductors and insulators without moments, the bulk modulus was typically 6% from the measured one (167 crystals), and the shear modulus 4%, mostly too high (57)."}, "notes": ["The values leave out spin–orbit coupling.", "The remaining notes are on the crystal's structure and ground state.", "The gap in r²SCAN is typically 20 to 30% too narrow, by our tests."], "caution": "Some of these results are doubtful; see the notes after them.", "structure": {"cell": {"a": 14.86, "b": 8.634, "c": 8.947, "beta": 124.51}, "sites": [["Sn", "4a", 0, 0.241, 0], ["Sn", "4a", 0.2233, 0.2502, 0.6277], ["P", "4a", 0.1124, 0.0288, 0.814], ["P", "4a", 0.2564, 0.4072, 0.3255], ["S", "4a", 0.4624, 0.0892, 0.7977], ["O", "4a", 0.0638, 0.1364, 0.8843], ["O", "4a", 0.0187, 0.073, 0.1674], ["O", "4a", 0.0682, 0.347, 0.4408], ["O", "4a", 0.145, 0.344, 0.1747], ["O", "4a", 0.2026, 0.073, 0.4658], ["O", "4a", 0.1619, 0.1215, 0.7336], ["O", "4a", 0.279, 0.3818, 0.5137], ["O", "4a", 0.2587, 0.4166, 0.8063], ["O", "4a", 0.3455, 0.3271, 0.3159], ["O", "4a", 0.3793, 0.1628, 0.8155], ["O", "4a", 0.4602, 0.0797, 0.3162], ["O", "4a", 0.4387, 0.1157, 0.6158]], "relaxed_in": "r²SCAN", "starting_structure": "a calculated one from the Materials Project"}, "values": {"bulk_modulus_GPa": null, "shear_modulus_GPa": null, "young_modulus_GPa": null, "poisson_ratio": null, "elastically_stable": null, "elastic_constants_GPa": null, "density_g_per_cm3": 3.68}, "ground_state": {"method": "r²SCAN", "program": "dft", "energy_above_hull_meV_per_atom": 0, "magnetic_order": "none"}, "notes_on_the_results": {"notes": ["A strain of about 1% moves atoms by up to 0.64 Å, and that cell ends about 6 meV per atom below the relaxed crystal. So the crystal is unstable, or only a small barrier keeps it from a lower structure, and there are no reliable elastic constants. Atoms of the site O6, counting that element's sites in the structure's order, move furthest, one of them roughly along [011], under the strain ε₅ = +1.5%, ε₆ = −1.5% (x along a and y in the plane of a and b).", "A linear fit to the stresses all the same gives, in GPa, C₁₁ = 113, C₁₂ = 28.1, C₁₃ = 29.7, C₂₂ = 115, C₂₃ = 50.7, C₃₃ = 60.9, C₄₄ = 15.0, C₅₅ = 40.4, C₆₆ = 41.9, C₁₅ = 6.4, C₂₅ = −5.1, C₃₅ = −15.5, C₄₆ = 10.9 (atoms relaxed under strains of about 1%, x along a and y in the plane of a and b). Hill's mean of those gives a bulk modulus of 52.8 GPa and a shear modulus of 26.0 GPa. These numbers may be far off, and don't count as results.", "That fit includes the lower structure's stress, so its numbers aren't this crystal's.", "The remaining notes are on the crystal's structure and ground state.", "The crystal's relaxation moved far from the starting structure."]}, "run_times": {"this_property": ["r²SCAN relaxation in a fixed cell for the elastic constants, 8 runs (34 atoms, 48 k-points): from 31 s (6 steps) to 2.1 min (9 steps) on 16 vCPUs (AMD EPYC), summing to 11 min."]}}